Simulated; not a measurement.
{"formula": "Er9Fe10Ge10", "space_group": "Immm", "property": "orbital make-up of the electronic states", "method": {"name": "r²SCAN, with Löwdin's projections of the states", "program": "our DFT code", "known_error": "In our tests on 61 crystals, our DFT code and VASP agreed within 0.05 eV on a centre and 1 point on a share nine times in ten, but another choice of orbitals often changes a share by 10 to 60% of itself, and typically moves a centre by 0.1 eV, or by 0.3 for an early metal's d and 0.7 for a metal's p."}, "notes": ["Our DFT code projects the states on free atoms' orbitals, made orthogonal by Löwdin's method, and our own script averages over energy, so counts and shares are approximate.", "A shell's centre is the mean energy of the middle 80% of its filled states, over all its element's atoms, and its marks are the means around their 10% and 90% points. Its count includes its share of the bonds, so a formally empty shell has one too.", "Energies are from the Fermi level, and states are counted down to −12 eV, or −17 for Er 5d, Ge 4s and Ge 4p. A shell may have gaps between its marks, so its centre is a mean and needn't be a level. Weight in a distant band can pull a mark far out, and the centre too.", "Densities of states are of both spins, and are converged to about 5%, except beside narrow peaks and in dips. Those at the Fermi level are averaged over about 0.1 eV, so beside a steep edge they take in its tail.", "The rest of the states lies in shells that aren't named, such as most elements' outer s, or in no orbital, as between the atoms. Most metals' empty p shells aren't projected on, so their neighbours' counts and shares take in part of that weight.", "The d shell of Er is wide enough to take in part of the neighbours' states, so its weight in the filled states and at the Fermi level can be too high.", "The remaining notes are on the crystal's structure and ground state.", "Er is calculated as trivalent, with its 4f electrons held in the core, so their moment and levels are left out. Its PAW file is pslibrary's, regenerated with an added f projector that was set by agreement with VASP.", "r²SCAN puts the magnetic metals Cr, Fe and Co too low in energy beside many of their compounds, so one that has been made can seem unstable, most of all where that element is among its competing phases.", "r²SCAN can give a metal moments that are too large, or that the real one lacks, and can choose the wrong order."], "structure": {"cell": {"a": 5.443, "b": 13.316, "c": 14.059}, "sites": [["Er", "2a", 0, 0, 0], ["Er", "4g", 0, 0.2845, 0], ["Er", "4j", 0.5, 0, 0.306], ["Er", "8l", 0, 0.1465, 0.3662], ["Fe", "4j", 0.5, 0, 0.0919], ["Fe", "16o", 0.2446, 0.3578, 0.3449], ["Ge", "4f", 0.2478, 0.5, 0], ["Ge", "4h", 0, 0.3268, 0.5], ["Ge", "4i", 0, 0, 0.2141], ["Ge", "8l", 0, 0.2901, 0.2026]], "relaxed_in": "r²SCAN", "starting_structure": "a calculated one from the Materials Project"}, "values": {"filled_shells": {"Er 5d": {"electrons_per_atom": 2.2, "centre_eV": -2.48, "lower_mark_eV": -7.6, "upper_mark_eV": -0.5}, "Fe 3d": {"electrons_per_atom": 6.7, "centre_eV": -2.7, "lower_mark_eV": -4.4, "upper_mark_eV": -0.8}, "Ge 4s": {"electrons_per_atom": 1.4, "centre_eV": -9.03, "lower_mark_eV": -10.3, "upper_mark_eV": -5.0}, "Ge 4p": {"electrons_per_atom": 3.2, "centre_eV": -2.99, "lower_mark_eV": -5.4, "upper_mark_eV": -1.0}}, "states_at_the_fermi_level_per_eV_per_atom": 0.49, "mean_states_per_eV_per_atom_in_ranges_from_the_fermi_level": {"−1.5 to 0 eV": 0.77, "−0.3 to 0 eV": 0.43, "0 to 0.3 eV": 0.58, "0 to 1.5 eV": 0.63}, "shares_at_the_fermi_level_percent": {"Fe 3d": 50, "Er 5d": 30, "Ge 4p": 12, "Ge 4s": 1, "the rest": 7}, "states_at_the_fermi_level_per_eV_per_atom_of_its_element": {"Er 5d": 0.47, "Fe 3d": 0.71, "Ge 4s": 0.014, "Ge 4p": 0.17}}, "ground_state": {"method": "r²SCAN", "program": "our DFT code", "energy_above_hull_meV_per_atom": 47, "magnetic_order_without_4f_moments": "antiferromagnetic"}, "notes_on_the_results": {"notes": ["Within 1.5 eV of the Fermi level the density of states, per eV and atom and averaged over about 0.1 eV, is highest (1.18) at −0.90 eV. Within 1.5 eV of the Fermi level it is lowest (0.41) at −0.20 eV."]}, "run_times": {"this_property": ["Our DFT code, r²SCAN single point with density of states (58 atoms, 63 k-points, 300-point k-mesh for the density of states, spin-polarised): 18 min on 16 vCPUs (AMD EPYC)."]}}